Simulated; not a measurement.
{"formula": "SrAmTiO4", "space_group": "I4mm", "property": "altermagnetism and spin splitting", "method": {"name": "r²SCAN+U (U = 1.4 eV on Ti)", "program": "dft", "known_error": "Its classing of a given order agreed with a second analysis for all 137 antiferromagnets in our tests, so it is as sure as the calculated order and structure."}, "notes": ["In the calculated order, spins are opposed in all of the Am–Am pairs at 3.90 Å and in none at 5.52 Å. The real crystal's pattern can be another.", "The values leave out spin–orbit coupling.", "The remaining notes are on the crystal's structure and ground state.", "Nearly all the compounds of Am from which the hull is built are copies of like elements' compounds, so a missing competing phase is likelier than usual.", "A partly filled 5f shell has several states in r²SCAN, and a calculation can end in one that is up to 0.1 eV per atom above the lowest, with another gap and another ranking of the magnetic orders. In our tests against measurement, r²SCAN bound trivalent americium too weakly, by about 0.8 eV for each Am atom, and tetravalent by 0.4. So it can make americium divalent where it really isn't.", "The moments on americium are the spins alone, without the orbital moment. In trivalent americium, the usual kind, the orbital moment cancels the spin, so americium may really have no moment.", "r²SCAN puts the filled 5f levels of americium too high and the empty ones too low, so the real gap may be much wider than r²SCAN's, as it was by 1.5 to 2 eV in our tests of three dioxides.", "With spin–orbit coupling a gap in r²SCAN+U is usually too narrow, so it needn't be nearer the real one than the gap without.", "r²SCAN+U can choose the wrong magnetic order, or give one to a crystal that really has none."], "values": {"is_altermagnet": false, "largest_spin_moment_within_a_sphere_μB": 5.99}, "structure": {"cell": {"a": 3.901, "c": 12.436}, "sites": [["Sr", "2a", 0, 0, 0], ["Am", "2a", 0, 0, 0.2885], ["Ti", "2a", 0, 0, 0.6462], ["O", "2a", 0, 0, 0.4852], ["O", "2a", 0, 0, 0.8069], ["O", "4b", 0, 0.5, 0.1489]], "relaxed_in": "r²SCAN+U (U = 1.4 eV on Ti)", "starting_structure": "a guess, made by putting other elements into another crystal's structure, with its cell estimated from like compounds, by learned potentials and a fit to DFT's volumes"}, "ground_state": {"method": "r²SCAN+U", "program": "dft", "energy_above_hull_meV_per_atom": 9, "magnetic_order": "antiferromagnetic"}, "notes_on_the_results": {"notes": ["It isn't an altermagnet, since a translation takes one spin's atoms to the other's, which makes the two spins' bands the same at every k-point. None of the orders that were searched is one."]}}